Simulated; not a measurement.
{"formula": "Au4GaBi2Sb", "space_group": "P2/m", "property": "Mössbauer parameters", "of": {"nucleus": "121Sb"}, "method": {"name": "r²SCAN", "program": "dft", "known_error": "In our tests its isomer shifts missed 16 measured ones by 0.5 mm/s on average, and its quadrupole couplings missed 83 measured ones of various elements, three of them Sb's, by 10% in the median."}, "notes": ["The parameters are for atoms at rest. Velocities are for the γ ray of 37.13 keV. The coupling is eQVzz, for the ground level's tabulated quadrupole moment Q of −543 mb (Stone, IAEA, INDC(NDS)-0833, 2021).", "The isomer shift is against InSb, from the density at the nucleus by a straight line that is fitted to the measured shifts of 16 sites. In our tests that line put InSb itself at +0.47 mm/s, and not at zero. How well it ranks similar crystals hasn't been tested.", "Spin–orbit coupling is left out, which can move the gradients at and beside Au, Bi and Sb. In our tests it moved some heavy elements' by next to nothing, and Bi's in Bi₂Se₃ by over half."], "caution": "Some of these results are doubtful; see the notes after them.", "structure": {"cell": {"a": 6.85, "b": 4.168, "c": 6.978, "beta": 111.63}, "sites": [["Au", "2m", 0.2239, 0, 0.7509], ["Au", "2n", 0.21, 0.5, 0.2223], ["Ga", "1a", 0, 0, 0], ["Bi", "1e", 0.5, 0.5, 0], ["Bi", "1g", 0.5, 0, 0.5], ["Sb", "1f", 0, 0.5, 0.5]], "relaxed_in": "r²SCAN", "starting_structure": "a calculated one from the Alexandria database"}, "values": {"sites": {"Sb": {"isomer_shift_mm_per_s": -1.49, "quadrupole_coupling_mm_per_s": -2.5, "Vzz_1e21_V_per_m2": 5.71, "asymmetry": 0.48, "Vzz_axis": "at 67° to its shortest bond (to Au)"}}}, "ground_state": {"method": "r²SCAN", "program": "dft", "energy_above_hull_meV_per_atom": 60, "magnetic_order": "none"}, "notes_on_the_results": {"notes": ["At Sb, a coarser mesh of k-points changes the quadrupole coupling by 0.35 mm/s.", "By Löwdin's projections, Sb's valence shell holds 1.83 s and 3.43 p electrons, of which the p orbital along the axis of Vzz holds 1.12 electrons, and the two across it 1.16 each on average. These counts move charge from anions to cations, so they compare only between sites with like neighbours, and to about 0.03 electron. In our tests an imbalance of under 0.2 electron followed the gradient poorly. In a few test crystals an s electron was worth about −19 mm/s of shift, and a p electron +1."]}, "run_times": {"this_property": ["r²SCAN single point with electric field gradients, 2 runs (8 atoms): 18 s (1,008 k-points) and 36 s (2,240 k-points) on 16 vCPUs (AMD EPYC).", "r²SCAN single point (8 atoms, 490 k-points): 30 s on 16 vCPUs (Intel Xeon).", "Together these used 22 vCPU-minutes."]}}